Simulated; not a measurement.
{"formula": "K3Mg2NiF9", "space_group": "P-3m1", "property": "relaxed structure and formation energy", "method": {"name": "r²SCAN+U (U = 2.4 eV on Ni)", "program": "dft", "known_error": "On oxides and halides with a U in our tests, it missed measured formation enthalpies by 0.03 eV per atom and volumes by 1% on average. Its competing phases and elements may have used any of our builds. Put on one zero, their energies agreed within 0.13 meV per atom in nine of ten, but about one magnetic run in fifty ended in another state."}, "notes": ["A learned potential took the relaxation's first steps, and DFT finished it. No distortion of lower symmetry was looked for, except any that an order of spins or orbitals brings, so the crystal may be unstable against one.", "The hull is built from a list of measured and predicted phases of these elements, in the same method. Most of those were relaxed by a learned potential and then loosely by DFT, which in a few left the potential's cell as it was.", "The energies of the metals with a U, and of O₂, F₂ and Cl₂, each have a shift that is fitted to measured formation enthalpies.", "In our tests on fluorides of Cr and Co, the method favoured the metal's higher valence by about 0.2 eV per metal atom, which bears on the energy above the hull.", "A label such as K1 counts that element's sites, in the structure's order.", "The formation energy is relative to bcc K, hcp Mg, Ni's fitted energy and F₂'s fitted energy.", "Our list of phases has no other structure of this formula, so none was compared.", "Its gap is called direct or indirect in the zone of the magnetic cell, which is twice as large as the crystal's primitive cell and folds its bands.", "In our tests on five chlorides and bromides, the gap in r²SCAN with a U was up to 1.5 eV too narrow. We have tested no fluoride, whose gap may be several eV too narrow.", "r²SCAN+U can choose the wrong magnetic order, or give one to a crystal that really has none."], "caution": "Some of these results are doubtful; see the notes after them.", "values": {"formation_energy_eV_per_atom": -3.283, "energy_above_hull_meV_per_atom": 2, "band_gap_eV": 5.5, "gap_is_direct": true, "least_direct_gap_eV": 5.5, "density_g_per_cm3": 3.45, "volume_Å3_per_atom": 12.71, "magnetic_order": "antiferromagnetic", "kind_of_order_is_decided_in_this_method": false, "net_moment_μB_per_formula_unit": 0.0, "dimensions_of_bonding": 3, "is_polar": false, "nearest_neighbours_Å": {"Mg–F": 1.98, "Ni–F": 2.01, "K–F": 2.81}, "neighbours": {"K1": "12 F at 2.82 Å [KF₁₂ cuboctahedron]", "K2": "12 F (3 at 2.81, 6 at 2.82 and 3 at 2.84 Å) [KF₁₂ cuboctahedron]", "Mg": "6 F (3 at 1.98 and 3 at 1.99 Å) [MgF₆ octahedron]", "Ni": "6 F at 2.01 Å [NiF₆ octahedron]", "F1": "2 Mg at 1.98 Å (180° apart) and 4 K (2 at 2.82 and 2 at 2.84 Å)", "F2": "1 Mg at 1.99 Å, 1 Ni at 2.01 Å and 4 K (1 at 2.81 and 3 at 2.82 Å)"}, "shortest_distances_of_other_pairs_Å": {"K–Ni": 3.45, "K–Mg": 3.45, "K–K": 3.97, "Mg–Mg": 3.97}, "lowest_mixture_of_other_formulas": [{"formula": "KMgF3", "space_group": "Pm-3m", "share_of_atoms": 0.667, "formation_energy_eV_per_atom": -3.59, "structure_is_from": "the Materials Project"}, {"formula": "KNiF3", "space_group": "Pm-3m", "share_of_atoms": 0.333, "formation_energy_eV_per_atom": -2.675, "structure_is_from": "the Materials Project"}], "energy_above_that_mixture_meV_per_atom": 2}, "structure": {"cell": {"a": 5.643, "c": 6.913}, "sites": [["K", "1a", 0, 0, 0], ["K", "2d", "1/3", "2/3", 0.3365], ["Mg", "2d", "1/3", "2/3", 0.8361], ["Ni", "1b", 0, 0, 0.5], ["F", "3e", 0.5, 0, 0], ["F", "6i", 0.1679, 0.8321, 0.6685]], "relaxed_in": "r²SCAN+U (U = 2.4 eV on Ni)", "before_relaxation": {"source": "a calculated one from the Alexandria database", "space_group": "P-3m1", "cell": {"a": 5.727, "c": 7.022}, "sites": [["K", "1a", 0, 0, 0], ["K", "2d", "1/3", "2/3", 0.3364], ["Mg", "2d", "1/3", "2/3", 0.8363], ["Ni", "1b", 0, 0, 0.5], ["F", "3e", 0.5, 0, 0], ["F", "6i", 0.1676, 0.8324, 0.6678]]}}, "notes_on_the_results": {"notes": ["The lowest orders that were compared lie within 1 meV per magnetic atom of each other, so in this method the crystal would order only below about 10 K, if at all, unless other pairs of spins couple more strongly.", "Through its 6 F, Mg shares corners with 3 Mg (Mg–F–Mg 180°) and 3 Ni. Through its 6 F, Ni shares corners with 6 Mg. That count leaves out K.", "The magnetic order is undecided, since the lowest states are too close to rank with confidence.", "The gap depends on the order: in r²SCAN+U and on the same k-points, another state, with a net moment of 2.0 μB per formula unit, has a gap that is 0.06 eV narrower.", "Occupations of the d shells' natural orbitals, out of 1 for each spin, with U = 2.4 eV on Ni: Ni, majority 1.00 × 5 and minority 1.00 × 3, 0.10 × 2."]}, "run_times": {"relaxation_and_ground_state": ["The learned potential PET-OMat, first guess at the structure, which DFT may not use (15 atoms): 8 s on 4 vCPUs (AMD EPYC).", "r²SCAN+U single point, 4 runs: from 7 s (15 atoms, 4×4×4 k-mesh, spin-polarised) to 23 s (30 atoms, 32 k-points, spin-polarised, light settings) on 4 vCPUs, summing to 52 s.", "r²SCAN+U single point, 4 runs (spin-polarised): from 8 s (30 atoms, 32 k-points, light settings) to 32 s (30 atoms, 144 k-points) on 16 vCPUs, summing to 64 s.", "r²SCAN+U relaxation (15 atoms, 4×4×4 k-mesh, spin-polarised, 5 steps): 10 s on 16 vCPUs (AMD EPYC).", "r²SCAN+U single point with band energies, 2 runs (30 atoms, 144 k-points, spin-polarised): 29 s (bands at 74 k-points) and 29 s (bands at 38 k-points) on 16 vCPUs (AMD EPYC).", "Together these used 39 vCPU-minutes."]}}